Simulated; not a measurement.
{"formula": "NiCrTiS4", "space_group": "Imma", "property": "phonon spectrum", "method": {"name": "harmonic phonons by finite displacements in r²SCAN", "program": "The DFT code for the forces and phonopy 4.13 for the interpolation, with our own scripts for the force constants and sums", "known_error": "In our tests on crystals that r²SCAN makes magnetic metals, the highest optical frequency at Γ, without any longitudinal shift, was typically 4% from the measured one and at worst 19% (12 crystals), but it gave a stable ferromagnet (hcp Co) a large imaginary mode in two programs."}, "notes": ["The force constants are from frozen waves at 5 distinct wavevectors, on a superlattice that is at least 13 Å across.", "The electrons are smeared by 0.15 eV, which weakens any anomaly that comes from the Fermi surface.", "The sums over the modes are given whether or not the crystal survives to each temperature, and leave out anharmonicity, thermal expansion, the electrons' part and the spins' part.", "The forces are those of its calculated ferrimagnetic order at 0 K.", "The k-points can move a metal's low modes far: in our tests a denser mesh raised one by half in one metal, and made a large imaginary one real in another.", "An instability that the Fermi surface causes between the calculated wavevectors could be missed, as could a weak one to a uniform strain.", "The Debye temperature is that of a Debye spectrum with the same mean frequency, and can lie far from the usual one, which rests on the sound waves.", "The dispersion's lines are in the reciprocal axes of the conventional cell, and run from Γ up to the wave that doubles the primitive cell. A point with * is interpolated, which is least sure for the lowest branches, and can make a real mode imaginary.", "Wavevectors q are in the reciprocal axes of the conventional cell.", "The remaining notes are on the crystal's structure and ground state.", "Without a U, r²SCAN can turn an insulating sulfide or selenide with moments into a metal, as r²SCAN did GaV₄S₈ in our tests, though most such metals had no gap in HSE06 either.", "r²SCAN can give a metal moments that are too large, or that the real one lacks, and can choose the wrong order."], "caution": "Some of these results are doubtful; see the notes after them.", "values": {"has_imaginary_modes": false, "highest_frequency_cm-1": 403, "optical_frequencies_at_gamma_cm-1": [86, 95, 117, 122, 126, 138, 138, 145, 149, 152, 158, 181, 215, 231, 233, 242, 242, 245, 246, 248, 252, 271, 272, 273, 280, 292, 293, 294, 295, 298, 315, 348, 354, 360, 370, 380, 381, 391, 397], "frequencies_at_zone_boundary_cm-1": {"q = (0, 0, 1)": [69, 87, 94, 101, 111, 127, 127, 128, 143, 153, 159, 166, 168, 172, 185, 205, 214, 225, 233, 248, 248, 261, 262, 270, 271, 274, 277, 279, 288, 289, 306, 307, 308, 317, 354, 356, 361, 365, 380, 380, 385, 389], "q = (1/2, 0, 1/2)": [69, 76, 84, 95, 99, 111, 128, 134, 142, 149, 152, 161, 170, 180, 194, 202, 209, 238, 241, 250, 251, 262, 263, 265, 268, 269, 269, 285, 291, 291, 294, 298, 302, 313, 351, 352, 362, 365, 371, 386, 392, 399], "q = (0, 1/2, 1/2)": [69, 71, 94, 103, 106, 108, 114, 117, 138, 147, 154, 166, 171, 193, 202, 203, 206, 211, 232, 240, 243, 257, 260, 263, 268, 275, 279, 279, 290, 297, 300, 303, 312, 316, 359, 361, 367, 368, 372, 383, 386, 403], "q = (1/2, 1/2, 0)": [86, 86, 95, 95, 106, 106, 142, 142, 143, 143, 161, 161, 173, 173, 188, 188, 203, 203, 244, 244, 261, 261, 268, 268, 272, 272, 276, 276, 286, 286, 307, 307, 309, 309, 361, 361, 370, 370, 377, 377, 385, 385]}, "dispersion_cm-1": {"(ζ, 0, 0)": {"ζ = 0": [0, 0, 0, 86, 95, 117, 122, 126, 138, 139, 145, 149, 152, 158, 181, 215, 231, 233, 242, 242, 245, 246, 248, 252, 271, 272, 273, 280, 292, 293, 294, 295, 298, 315, 348, 354, 360, 370, 380, 381, 391, 397], "ζ = 1/2*": [73, 78, 93, 98, 103, 116, 119, 135, 136, 140, 150, 155, 170, 175, 198, 201, 206, 239, 243, 249, 251, 259, 260, 265, 265, 273, 276, 280, 285, 295, 296, 296, 301, 312, 351, 351, 361, 364, 378, 382, 390, 394], "ζ = 1": [69, 87, 94, 101, 111, 127, 127, 128, 143, 153, 159, 166, 168, 172, 185, 205, 214, 225, 233, 248, 248, 261, 262, 270, 271, 274, 277, 279, 288, 289, 306, 307, 308, 317, 354, 356, 361, 365, 380, 380, 385, 389]}, "(0, ζ, 0)": {"ζ = 0": [0, 0, 0, 86, 95, 117, 122, 126, 138, 139, 145, 149, 152, 158, 181, 215, 231, 233, 242, 242, 245, 246, 248, 252, 271, 272, 273, 280, 292, 293, 294, 295, 298, 315, 348, 354, 360, 370, 380, 381, 391, 397], "ζ = 1/2*": [68, 74, 92, 108, 110, 114, 117, 128, 130, 135, 145, 153, 185, 191, 197, 200, 201, 211, 232, 240, 249, 255, 256, 268, 269, 272, 279, 285, 286, 291, 296, 309, 312, 315, 358, 360, 367, 370, 375, 382, 384, 398], "ζ = 1": [69, 87, 94, 101, 111, 127, 127, 128, 143, 153, 159, 166, 168, 172, 185, 205, 214, 225, 233, 248, 248, 261, 262, 270, 271, 274, 277, 279, 288, 289, 306, 307, 308, 317, 354, 356, 361, 365, 380, 380, 385, 389]}, "(0, 0, ζ)": {"ζ = 0": [0, 0, 0, 86, 95, 117, 122, 126, 138, 139, 145, 149, 152, 158, 181, 215, 231, 233, 242, 242, 245, 246, 248, 252, 271, 272, 273, 280, 292, 293, 294, 295, 298, 315, 348, 354, 360, 370, 380, 381, 391, 397], "ζ = 1/2*": [58, 61, 84, 92, 106, 113, 120, 126, 130, 138, 157, 161, 163, 177, 190, 216, 221, 236, 238, 246, 246, 249, 257, 258, 270, 275, 277, 278, 288, 291, 292, 304, 307, 317, 351, 356, 358, 368, 381, 381, 392, 395], "ζ = 1": [69, 87, 94, 101, 111, 127, 127, 128, 143, 153, 159, 166, 168, 172, 185, 205, 214, 225, 233, 248, 248, 261, 262, 270, 271, 274, 277, 279, 288, 289, 306, 307, 308, 317, 354, 356, 361, 365, 380, 380, 385, 389]}}, "density_of_states": {"bin_width_cm-1": 25, "percent_of_modes": [0, 0, 2, 5, 9, 8, 6, 6, 5, 7, 14, 11, 7, 0, 11, 8, 0]}, "mean_frequency_cm-1": 237, "mean_frequency_by_element_cm-1": {"Ni": 177, "Cr": 219, "Ti": 180, "S": 272}, "debye_temperature_of_the_mean_frequency_K": 456, "widest_gap_cm-1": 31, "branch_groups": [{"branches": 34, "range_cm-1": [0, 317], "kinetic_energy_percent": {"S": 52, "Cr": 16, "Ni": 16, "Ti": 16}}, {"branches": 8, "range_cm-1": [348, 403], "kinetic_energy_percent": {"S": 80}}], "zero_point_energy_meV_per_atom": 44.2, "vibrational_free_energy_meV_per_atom": {"50 K": 44, "100 K": 42, "200 K": 29, "298 K": 8, "600 K": -101, "1000 K": -302}, "vibrational_entropy_J_per_K_mol_atoms": {"50 K": 1.6, "100 K": 6.5, "200 K": 17.2, "298 K": 25.6, "600 K": 41.9, "1000 K": 54.4}, "isochoric_heat_capacity_J_per_K_mol_atoms": {"50 K": 3.8, "100 K": 11.2, "200 K": 19.3, "298 K": 22.1, "600 K": 24.2, "1000 K": 24.7}, "isochoric_specific_heat_at_298_K_J_per_g_K": 0.539, "mean_on_site_force_constant_N_per_m": {"Ni": 129, "Cr": 169, "Ti": 114, "S": 153}, "rms_displacement_along_one_axis_at_298_K_Å": {"Ni": 0.086, "Cr": 0.078, "Ti": 0.1, "S": 0.081}, "rms_displacement_along_one_axis_at_0_K_Å": {"Ni": 0.044, "Cr": 0.043, "Ti": 0.05, "S": 0.048}, "rms_displacement_by_axis_at_298_K_Å": {"Ni": {"a": 0.078, "b": 0.084, "c": 0.095}, "Cr": {"a": 0.077, "b": 0.072, "c": 0.083}, "Ti": {"a": 0.11, "b": 0.088, "c": 0.1}, "S": {"a": 0.08, "b": 0.078, "c": 0.084}}}, "structure": {"cell": {"a": 7.074, "b": 7.109, "c": 9.53}, "sites": [["Ni", "4e", 0, 0.25, 0.6192], ["Cr", "4a", 0, 0, 0], ["Ti", "4c", 0.25, 0.25, 0.25], ["S", "8h", 0, 0.0125, 0.2528], ["S", "8i", 0.2285, 0.25, -0.0047]], "relaxed_in": "r²SCAN", "starting_structure": "a calculated one, made by putting other elements into a structure from the Materials Project or the Crystallography Open Database and relaxing it with the learned potential PET-OMat"}, "ground_state": {"method": "r²SCAN", "program": "dft", "energy_above_hull_meV_per_atom": 4, "magnetic_order": "ferrimagnetic"}, "notes_on_the_results": {"notes": ["The zone's boundary is listed only where a wave doubles the cell. The softest mode there has 67% of its kinetic energy on Ti and 31% on S, and moves the atoms mostly along a. Ti moves furthest.", "It's calculated as a metal, without LO–TO splitting, so if the real crystal has a gap, the top of each band of modes may be too low."]}, "run_times": {"this_property": ["r²SCAN single point, 65 runs (spin-polarised): from 25 s (14 atoms, 6×6×6 k-mesh) to 3.2 min (28 atoms, 108 k-points) on 16 vCPUs (AMD EPYC), summing to 2.2 h.", "phonopy, phonon spectrum and thermal properties from given force constants (14 atoms): 2 s on 4 vCPUs (AMD EPYC).", "phonopy, phonon density of states from given force constants (14 atoms): 2 s on 4 vCPUs (AMD EPYC).", "phonopy, phonon dispersion from given force constants (14 atoms): 2 s on 4 vCPUs (AMD EPYC).", "Together these used 36 vCPU-hours."]}}